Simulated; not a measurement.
{"formula": "GdMoO4", "space_group": "I4_1/amd", "property": "band gap and magnetic moments under pressure", "method": {"name": "r²SCAN+U (U = 2.7 eV on Mo), from cells of slightly less and more volume with the shape and atoms relaxed, at 0 K", "program": "dft", "known_error": "In our tests of r²SCAN on nine mostly stiff crystals without moments, the gap's dE/d ln V was on average 1.0 eV from the measured one and its dE/dP 7 meV per GPa, though a soft crystal's error per GPa can be many times that, and those tests say nothing of a magnet's slopes."}, "notes": ["The remaining notes are on the crystal's structure and ground state.", "The gap in r²SCAN+U may be too narrow, but a U on Mo or W can also open a gap in a crystal that is really a metal.", "r²SCAN+U can choose the wrong magnetic order, or give one to a crystal that really has none."], "caution": "Some of these results are doubtful; see the notes after them.", "structure": {"origin_choice": 2, "cell": {"a": 7.276, "c": 6.691}, "sites": [["Gd", "4a", 0, 0.75, 0.125], ["Mo", "4b", 0, 0.25, 0.375], ["O", "16h", 0, 0.0654, 0.189]], "relaxed_in": "r²SCAN+U (U = 2.7 eV on Mo)", "starting_structure": "a guess, made by putting other elements into another crystal's structure, and relaxing or resizing it with learned potentials"}, "values": {"gap_slope_with_pressure_meV_per_GPa": -3.9, "gap_slope_with_log_volume_eV": 0.51, "least_direct_gap_slope_with_log_volume_eV": 0.21, "log_moment_slope_with_log_volume": 0.03, "hydrostatic_bulk_modulus_GPa": 130}, "ground_state": {"method": "r²SCAN+U", "program": "dft", "energy_above_hull_meV_per_atom": 116, "band_gap_eV": 0.89, "magnetic_order": "antiferromagnetic"}, "notes_on_the_results": {"notes": ["With 2% less and more volume (steps of 0.02 in ln V), and the shape and atoms relaxed, in the same magnetic order, the pressure changes by +2.73 and −2.46 GPa, which is a bulk modulus of 130 GPa. Each 1% of volume changes a by 0.40% and c by 0.20%.", "The r²SCAN+U gap changes by −11 meV when squeezed and by +9 meV when stretched, so dE/d ln V is 0.51 eV and dE/dP is −3.9 meV per GPa.", "The least direct gap changes by −5 meV when squeezed and by +3 meV when stretched, so its dE/d ln V is 0.21 eV and its dE/dP is −1.6 meV per GPa.", "The integral of the spin density's size, which is 1.34 μB per atom, changes by −0.06% when squeezed and by +0.05% when stretched, so d ln m/d ln V is 0.03.", "A small strain leads to a lower energy, so the structure may be unstable, and these results are for it with its symmetry kept.", "A slope of under 1 eV in the volume is within the method's error, so even its sign is unsure."]}, "run_times": {"this_property": ["r²SCAN+U relaxation in a fixed cell, 6 runs (24 atoms, 108 k-points, spin-polarised): from 20 s (1 step) to 52 s (5 steps) on 16 vCPUs (AMD EPYC), summing to 3.5 min.", "r²SCAN+U single point with band energies, 3 runs (24 atoms, 108 k-points, bands at 47 k-points, spin-polarised): 22 to 27 s each on 16 vCPUs (AMD EPYC), summing to 72 s.", "Together these used 74 vCPU-minutes."]}}